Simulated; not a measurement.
{"formula": "NbH", "space_group": "Cccm", "property": "relaxed structure and formation energy", "method": {"name": "r²SCAN", "program": "dft", "known_error": "On compounds other than oxides and halides in our tests, it missed measured formation enthalpies by 0.06 eV per atom and volumes by 1.6% on average. Its competing phases and elements may have used any of our builds. Put on one zero, their energies agreed within 0.13 meV per atom in nine of ten, but about one magnetic run in fifty ended in another state."}, "notes": ["A learned potential took the relaxation's first steps, and DFT finished it. No distortion of lower symmetry was looked for, except any that an order of spins or orbitals brings, so the crystal may be unstable against one.", "The hull is built from a list of measured and predicted phases of these elements, in the same method. Most of those were relaxed by a learned potential and then loosely by DFT, which in a few left the potential's cell as it was.", "In our tests the cohesive energies of 22 transition metals missed by 0.4 eV per atom on average, and a compound carries its elements' errors in proportion.", "The states at the Fermi level are averaged over about 0.1 eV.", "The formation energy leaves out zero-point energy, which matters with so much hydrogen.", "The formation energy is relative to bcc Nb and H₂ molecules."], "values": {"formation_energy_eV_per_atom": -0.28, "energy_above_hull_meV_per_atom": 0, "cohesive_energy_eV_per_atom": 4.66, "band_gap_eV": 0.0, "states_at_fermi_level_per_eV_per_atom": 0.25, "unenhanced_sommerfeld_coefficient_mJ_per_K2_per_mol_of_atoms": 0.59, "density_g_per_cm3": 7.51, "volume_Å3_per_atom": 10.38, "magnetic_order": "none", "dimensions_of_bonding": 3, "is_polar": false, "nearest_neighbours_Å": {"Nb–H": 1.93}, "neighbours": {"Nb": "4 H at 1.93 Å and 14 Nb (8 at 2.98 to 3.02 and 6 at 3.44 to 3.51 Å)", "H": "4 Nb at 1.93 Å"}, "lowest_mixture_of_other_formulas": [{"formula": "Nb4H3", "space_group": "Pccm", "share_of_atoms": 0.7, "formation_energy_eV_per_atom": -0.26, "structure_is_by_analogy": true}, {"formula": "NbH2", "space_group": "Fm-3m", "share_of_atoms": 0.3, "formation_energy_eV_per_atom": -0.27, "structure_is_from": "the Materials Project"}], "energy_above_that_mixture_meV_per_atom": -17}, "measured": ["Measured on NbH (phase not stated): density 7.6 g/cm³."], "structure": {"cell": {"a": 3.506, "b": 4.828, "c": 4.906}, "sites": [["Nb", "4e", 0.25, 0.25, 0], ["H", "4a", 0, 0, 0.25]], "relaxed_in": "r²SCAN", "before_relaxation": {"source": "a calculated one from the Materials Cloud three-dimensional crystals database, as copied in the data set Massive Atomic Diversity", "space_group": "Cccm", "cell": {"a": 3.453, "b": 4.8, "c": 4.893}, "sites": [["Nb", "4e", 0.25, 0.25, 0], ["H", "4a", 0, 0, 0.25]]}}, "notes_on_the_results": {"notes": ["Through its 4 H, Nb shares edges with 2 Nb, and corners with 8 Nb (Nb–H–Nb 103 to 126°).", "Another structure of this formula, one from the Materials Project in space group Cmme, lies 73 meV per atom above the crystal.", "The relaxed crystal is itself among the listed phases, one from OQMD.", "No lower state came from starting with parallel spins."]}, "run_times": {"relaxation_and_ground_state": ["r²SCAN single point, 4 runs (4 atoms): from 4 s (256 k-points, spin-polarised) to 7 s (768 k-points, spin-polarised, light settings) on 4 vCPUs (AMD EPYC), summing to 21 s.", "r²SCAN relaxation (4 atoms, 968 k-points, 5 steps): 8 s on 4 vCPUs (AMD EPYC).", "r²SCAN relaxation (4 atoms, 5,324 k-points, 5 steps): 10 s on 16 vCPUs (AMD EPYC).", "r²SCAN single point with band energies (4 atoms, 968 k-points, bands at 814 k-points): 10 s on 4 vCPUs (AMD EPYC).", "Together these used 5.3 vCPU-minutes."]}}